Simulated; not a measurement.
{"formula": "AgCrZrS4", "space_group": "P2", "property": "magnetic ordering temperature, exchange couplings and magnons", "method": {"name": "r²SCAN fit to collinear orders' energies, with a classical Monte Carlo", "program": "The DFT code and UppASD 6.0.2", "known_error": "On insulators in our tests, it came within a quarter of the measured ordering temperature for 8 of 17, and was mostly too high."}, "notes": ["The couplings are from the energies of collinear orders, with the relaxed crystal held. 20 runs were made, in cells of up to 28 atoms. The k-meshes have 16 to 36 points.", "The magnons are from linear spin-wave theory without anisotropy.", "The Curie–Weiss temperature is much rougher than an ordering temperature, and can have the wrong sign where couplings compete.", "A coupling's neighbours are the number of such pairs that an atom of its first site has, on average.", "With the same couplings, quantum spins S would have mean-field and Curie–Weiss temperatures (S + 1)/S times as large as these classical ones.", "For Cr, Mn, Fe and Ni, r²SCAN's couplings are about 1.2 to 2.2 times too strong (judging by Alaei et al., arXiv:2504.15764). Classical spins order too low, which partly hides that in the temperature.", "An element's sites are numbered as they come in the structure.", "The remaining notes are on the crystal's structure and ground state.", "r²SCAN can choose the wrong magnetic order, or give one to a crystal that really has none."], "caution": "Some of these results are doubtful; see the notes after them.", "values": {"neel_temperature_K": 37, "mean_field_temperature_K": 101, "curie_weiss_temperature_K": 80, "model_keeps_the_order": true, "magnon_bandwidth_meV": 27, "fastest_magnon_speed_km_per_s": 3.1, "slowest_magnon_speed_km_per_s": 0.31, "mean_spins_with_what_they_induce_μB": {"Cr1": 3.0, "Cr2": 3.0}, "chief_couplings": [{"pair": "Cr1–Cr2", "distance_Å": 3.59, "neighbours": 2, "spins": "parallel", "J_meV": 9.3}, {"pair": "Cr1–Cr2", "distance_Å": 6.18, "neighbours": 2, "spins": "opposed", "J_meV": 0.41}, {"pair": "Cr1–Cr2", "distance_Å": 7.2, "neighbours": 2, "spins": "opposed", "J_meV": -0.28}, {"pair": "Cr1–Cr1", "distance_Å": 6.2, "neighbours": 2, "spins": "parallel", "J_meV": 0.9}, {"pair": "Cr1–Cr1", "distance_Å": 7.17, "neighbours": 2, "spins": "opposed", "J_meV": -2.1}, {"pair": "Cr2–Cr2", "distance_Å": 6.2, "neighbours": 2, "spins": "parallel", "J_meV": 3.8}, {"pair": "Cr2–Cr2", "distance_Å": 6.52, "neighbours": 2, "spins": "opposed", "J_meV": 0.47}, {"pair": "Cr2–Cr2", "distance_Å": 7.17, "neighbours": 2, "spins": "opposed", "J_meV": -1.2}]}, "structure": {"cell": {"a": 6.195, "b": 7.174, "c": 6.522, "beta": 95.22}, "sites": [["Ag", "1a", 0, 0, 0], ["Ag", "1a", 0, 0.4365, 0], ["Cr", "1b", 0, 0.414, 0.5], ["Cr", "1d", 0.5, 0.1597, 0.5], ["Zr", "1b", 0, -0.0754, 0.5], ["Zr", "1d", 0.5, 0.6495, 0.5], ["S", "2e", 0.1789, 0.656, 0.7224], ["S", "2e", 0.1981, 0.1778, 0.7138], ["S", "2e", 0.3048, 0.3971, 0.2905], ["S", "2e", 0.3225, -0.0807, 0.2794]], "relaxed_in": "r²SCAN", "starting_structure": "a calculated one from the Materials Project"}, "ground_state": {"method": "r²SCAN", "program": "dft", "energy_above_hull_meV_per_atom": 28, "magnetic_order": "antiferromagnetic"}, "notes_on_the_results": {"notes": ["They are fitted to E = −Σ J e·e over pairs of unit vectors, so a positive J favours parallel spins. There are 9 couplings, out to 7.2 Å, which take in those of longer bonds. Of the couplings, 1 is too small to tell from none, and taken as none. The fit misses the energies by 0.16 meV per spin, where those energies span 23 meV per spin.", "All of one atom's couplings add up to: Cr1 +24.4, Cr2 +27.6 meV. In such a sum each counts as positive where it favours this order. In the model, parallel spins lie 2.6 meV per spin above this order, with the structure held.", "In the model this order is stable against every small turn, so no spiral, canting or other order lies lower.", "In one direction its order has next to no stiffness, since its layers or chains are hardly coupled or since couplings cancel, and a lone layer or chain of such spins never quite orders. So the Monte Carlo's figure is only an estimate: the temperature at which the order spreads across the finite sample that was simulated, or across one of its layers. Whether and where the real crystal orders would depend on its anisotropy and on quantum fluctuations, which are left out.", "The remaining notes are on the crystal's structure and ground state.", "The crystal's relaxation moved far from the starting structure.", "Another structure of this formula, one from the Materials Project in space group Imma, lies 22 meV per atom below the crystal.", "Without a U, the gap in r²SCAN of a compound with moments on an open d shell can be several times too narrow."]}, "run_times": {"this_property": ["r²SCAN single point, 18 runs (28 atoms, 16 k-points, spin-polarised): 7 to 35 s each on 16 vCPUs, summing to 6.3 min.", "r²SCAN single point, 2 runs (14 atoms, 36 k-points, spin-polarised): 36 to 38 s each on 4 vCPUs (Intel Xeon).", "UppASD, classical Heisenberg Monte Carlo temperature scan with the model's ground state and spin waves (4 spins and 22 couplings per cell, supercells of some thousands of spins): 31 s on 16 vCPUs (AMD EPYC).", "Together these used 1.9 vCPU-hours."]}}